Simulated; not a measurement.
{"formula": "CsCdInTe3", "space_group": "C2/c", "property": "relaxed structure and ground state", "method": {"name": "LDA", "program": "dft", "in_general": "The crystal is relaxed with density functional theory in a plane-wave PAW code, using LDA, the local density approximation, with spin. DFT starts from a learned potential's guess (PET-MAD or PET-OMat) where that lies near the starting structure, and from the starting structure too where the guess goes far. A few collinear magnetic orders are tried wherever a moment survives, and the relaxation keeps the starting symmetry unless such an order lowers it. All this is at 0 K, for perfectly ordered crystals, without zero-point energy, spin–orbit coupling, a Hubbard U or long-range dispersion forces.", "caveats": ["Spin–orbit coupling, which is left out, may narrow this gap. In our tests on 257 tellurides, pooled over methods from PBE and r²SCAN to hybrids and G₀W₀, it took 0.2 eV off the gap in the median, and up to 0.6.", "Its PAW files were made for PBE, and in tests two programs' LDA formation energies typically differed by 0.01 eV per atom, and by 0.02 in oxides."]}, "structure": {"cell": {"a": 12.392, "b": 12.392, "c": 23.734, "beta": 96.14}, "sites": [["Cs", "8f", 0.0832, 0.3087, 0.078], ["Cs", "8f", 0.1677, 0.0574, 0.424], ["Cd", "4e", 0, 0.4267, 0.25], ["Cd", "4e", 0, 0.9258, 0.25], ["Cd", "8f", 0.2503, 0.3233, 0.7541], ["In", "8f", 0.0229, 0.3257, 0.879], ["In", "8f", 0.2252, 0.0773, 0.62], ["Te", "8f", 0.0951, 0.2119, 0.5476], ["Te", "8f", 0.0968, 0.0607, 0.1753], ["Te", "8f", 0.1256, 0.4597, 0.6818], ["Te", "8f", 0.1283, 0.2868, 0.3197], ["Te", "8f", 0.1496, 0.1856, 0.8236], ["Te", "8f", 0.1533, 0.4604, 0.9508]], "relaxed_in": "LDA", "starting_structure": "a measured one from the Crystallography Open Database", "before_relaxation": {"space_group": "C2/c", "cell": {"a": 12.523, "b": 12.517, "c": 24.441, "beta": 97.38}, "sites": [["Cs", "8f", 0.0813, 0.3122, 0.0762], ["Cs", "8f", 0.1681, 0.0627, 0.4238], ["Cd", "4e", 0, 0.4395, 0.25], ["Cd", "4e", 0, 0.9357, 0.25], ["Cd", "8f", 0.2478, 0.3127, 0.75], ["In", "8f", 0.0321, 0.3124, 0.8782], ["In", "8f", 0.218, 0.0625, 0.6221], ["Te", "8f", 0.0756, 0.1875, 0.552], ["Te", "8f", 0.0979, 0.0718, 0.1795], ["Te", "8f", 0.1172, 0.4477, 0.6793], ["Te", "8f", 0.1331, 0.3033, 0.3205], ["Te", "8f", 0.1525, 0.1774, 0.8206], ["Te", "8f", 0.1746, 0.4374, 0.9479]]}}, "values": {"volume_Å3_per_atom": 37.75, "density_g_per_cm3": 5.45, "formation_energy_eV_per_atom": -0.605, "band_gap_eV": 1.22, "least_direct_gap_eV": 1.22, "magnetic_order": "none"}, "measured": ["Measured at an unlisted temperature: a = 12.523 Å, b = 12.517 Å, c = 24.441 Å and β = 97.38° (Li et al., Chemistry of Materials, 2013; COD 4001777). The relaxed volume is 4.6% smaller. In the measured cell, the relaxed fractional coordinates put the farthest atom 0.41 Å from its measured place."], "notes_on_the_results": {"notes": ["Relaxed CsCdInTe₃: space group C2/c, 48 atoms in the primitive cell, 37.75 Å³ per atom, 5.45 g/cm³", "Neighbours: Cs1 and Cs2 have 7 Te at 3.69 to 4.10 Å [1 more Te at 4.76 to 4.77 Å]. Cd1, Cd2 and Cd3 have 4 Te at 2.75 to 2.80 Å [CdTe₄ tetrahedron, angles 102 to 120°]. In1 and In2 have 4 Te at 2.76 to 2.78 Å [InTe₄ tetrahedron, angles 103 to 121°]. Te1 and Te6 have 2 In at 2.78 Å (103 to 105° apart) and 3 Cs at 3.69 to 4.10 Å. Te2, Te3, Te4 and Te5 have 1 In at 2.76 to 2.77 Å, 2 Cd at 2.75 to 2.80 Å and 2 Cs at 3.77 to 3.84 Å.", "DFT ends in this structure from a learned potential's guess, which lay near the starting structure.", "Formation energy: −0.605 eV per atom, from bcc Cs (space group Im-3m), hcp Cd (space group P6_3/mmc), tetragonal In (space group I4/mmm) and trigonal Te (space group P3_121).", "Magnetism: no moments survive from a start with parallel spins.", "Band gap (LDA): 1.22 eV, direct, at Γ. Spin–orbit coupling, which is left out, may narrow this gap. In our tests on 257 tellurides, pooled over methods from PBE and r²SCAN to hybrids and G₀W₀, it took 0.2 eV off the gap in the median, and up to 0.6."]}, "run_times": {"this_calculation": ["The learned potential PET-MAD, first guess at the structure, which DFT may not use (48 atoms): 14 s on 4 vCPUs (AMD EPYC).", "LDA single point (48 atoms, 9 k-points, spin-polarised): 23 s on 16 vCPUs (AMD EPYC).", "LDA relaxation, 2 runs (48 atoms): 27 s (24 k-points, 2 steps) and 75 s (9 k-points, 14 steps) on 16 vCPUs (AMD EPYC).", "LDA single point with band energies, 3 runs (48 atoms, 9 k-points): from 22 s (bands at 12 k-points) to 99 s (bands at 26 k-points) on 16 vCPUs, summing to 2.9 min.", "Together these used 80 vCPU-minutes."]}}